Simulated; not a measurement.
{"formula": "CdIBr", "space_group": "P3m1", "property": "orbital make-up of the electronic states", "method": {"name": "r²SCAN+rVV10, with Löwdin's projections of the states", "program": "our DFT code", "known_error": "In our tests on 61 crystals, our DFT code and VASP agreed within 0.05 eV on a centre and 1 point on a share nine times in ten, but another choice of orbitals often changes a share by 10 to 60% of itself, and typically moves a centre by 0.1 eV, or by 0.3 for an early metal's d and 0.7 for a metal's p."}, "notes": ["Our DFT code projects the states on free atoms' orbitals, made orthogonal by Löwdin's method, and our own script averages over energy, so counts and shares are approximate.", "A shell's centre is the mean energy of the middle 80% of its filled states, over all its element's atoms, and its marks are the means around their 10% and 90% points. Its count includes its share of the bonds, so a formally empty shell has one too.", "In our tests against measurement (in arXiv:1505.05245 and arXiv:2007.11150), r²SCAN put the d states of Zn and Cd 1.6 to 3.2 eV too high.", "Energies are from the valence-band top, and states are counted down to −17 eV. A shell may have gaps between its marks, so its centre is a mean and needn't be a level. Weight in a distant band can pull a mark far out, and the centre too.", "The shares of the highest filled and the lowest empty state are means over any states that are degenerate with them. Those within 0.3 eV can differ, since a flatter band nearby can outweigh that state.", "These states are calculated without spin–orbit coupling, which would split Br 4p and I 5p.", "The remaining notes are on the crystal's structure and ground state.", "The gap of a halide in r²SCAN+rVV10 is typically 25 to 35% too narrow, by our tests.", "With spin–orbit coupling a gap in r²SCAN+rVV10 is usually too narrow, so it needn't be nearer the real one than the gap without."], "caution": "Some of these results are doubtful; see the notes after them.", "values": {"filled_shells": {"Cd 4d": {"electrons_per_atom": 10.0, "centre_eV": -7.76, "lower_mark_eV": -7.9, "upper_mark_eV": -7.6}, "I 5p": {"electrons_per_atom": 5.5, "centre_eV": -1.49, "lower_mark_eV": -3.6, "upper_mark_eV": -0.4}, "Br 4p": {"electrons_per_atom": 5.6, "centre_eV": -2.21, "lower_mark_eV": -3.9, "upper_mark_eV": -0.8}}, "shares_within_0.3_eV_of_the_valence_band_top_percent": {"I 5p": 90, "Br 4p": 6, "Cd 4d": 2, "the rest": 1}, "shares_within_0.3_eV_of_the_conduction_band_bottom_percent": {"I 5p": 14, "Br 4p": 9, "the rest": 76}, "shares_of_the_highest_filled_state_percent": {"I 5p": 94, "Br 4p": 3, "Cd 4d": 2, "the rest": 1}, "shares_of_the_lowest_empty_state_percent": {"I 5p": 13, "Br 4p": 7, "the rest": 80}}, "structure": {"cell": {"a": 4.128, "c": 6.564}, "sites": [["Cd", "1a", 0, 0, 0], ["I", "1b", "1/3", "2/3", 0.2672], ["Br", "1c", "2/3", "1/3", 0.7687]], "relaxed_in": "r²SCAN+rVV10", "starting_structure": "a calculated one from the Alexandria database"}, "ground_state": {"method": "r²SCAN+rVV10", "program": "our DFT code", "energy_above_hull_meV_per_atom": 16, "magnetic_order": "none"}, "notes_on_the_results": {"notes": ["The rest of the states lies in shells that aren't named, such as most elements' outer s, or in no orbital, as between the atoms. At the conduction-band bottom it is so large that the named shells are a poor description. Most metals' empty p shells aren't projected on, so their neighbours' counts and shares take in part of that weight.", "The remaining notes are on the crystal's structure and ground state.", "Another structure of this formula, one from Alexandria in space group P2_1/m, lies 8 meV per atom below the crystal."]}, "run_times": {"this_property": ["Our DFT code, r²SCAN+rVV10 single point with density of states (3 atoms, 196 k-points, 2,304-point k-mesh for the density of states): 39 s on 4 vCPUs (Intel Xeon)."]}}